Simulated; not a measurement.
{"formula": "BaPt2In", "space_group": "R-3m", "property": "Bader charges", "method": {"name": "r²SCAN, with Bader's analysis of the density", "program": "our DFT code", "known_error": "In our tests on over 100 crystals, our DFT code's and VASP's mean charges of an element differed by 0.01 e in the median, and by about 0.3 e at most, in perchlorates, where our DFT code's match a calculation with all the electrons."}, "notes": ["A Bader charge is not an oxidation state: in a salt it's usually smaller, and in an alloy it also counts how the atoms share the space.", "Our own script averages the atoms' charges, and gives any maximum of the density on a bond between two like atoms of a non-metal or metalloid to those atoms.", "Electrons between the atoms, as in an electride, count as an atom's unless the density has a maximum there.", "The values leave out spin–orbit coupling."], "structure": {"cell": {"a": 4.654, "c": 16.578}, "sites": [["Ba", "3a", 0, 0, 0], ["Pt", "6c", 0, 0, 0.1947], ["In", "3b", 0, 0, 0.5]], "relaxed_in": "r²SCAN", "starting_structure": "a calculated one from the Alexandria database"}, "values": {"mean_charges_e": {"Ba": 1.34, "Pt": -0.98, "In": 0.62}, "mean_basin_volumes_Å3": {"Ba": 28.0, "Pt": 27.3, "In": 21.0}}, "ground_state": {"method": "r²SCAN", "program": "our DFT code", "energy_above_hull_meV_per_atom": 27, "magnetic_order": "none"}, "run_times": {"this_property": ["Our DFT code, r²SCAN single point with Bader charges (4 atoms, 1,960 k-points): 20 s on 4 vCPUs (AMD EPYC)."]}}